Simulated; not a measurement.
{"formula": "SrLa6OsI12", "space_group": "R-3", "property": "Bader charges", "method": {"name": "r²SCAN+rVV10, with Bader's analysis of the density", "program": "our DFT code", "known_error": "In our tests on over 100 crystals, our DFT code's and VASP's mean charges of an element differed by 0.01 e in the median, and by about 0.3 e at most, in perchlorates, where our DFT code's match a calculation with all the electrons."}, "notes": ["A Bader charge is not an oxidation state: in a salt it's usually smaller, and in an alloy it also counts how the atoms share the space.", "Our own script averages the atoms' charges, and gives any maximum of the density on a bond between two like atoms of a non-metal or metalloid to those atoms.", "Electrons between the atoms, as in an electride, count as an atom's unless the density has a maximum there.", "The values leave out spin–orbit coupling.", "The remaining notes are on the crystal's structure and ground state.", "Without a U, r²SCAN+rVV10 can turn an insulating oxide or halide with moments into a metal.", "r²SCAN+rVV10 can give a metal moments that are too large, or that the real one lacks, and can choose the wrong order."], "caution": "The crystal's structure or ground state is in some doubt; see the notes after the results.", "values": {"mean_charges_e": {"Sr": 1.53, "La": 1.58, "Os": -2.58, "I": -0.7}, "mean_basin_volumes_Å3": {"Sr": 20.2, "La": 24.4, "Os": 39.0, "I": 52.2}}, "structure": {"cell": {"a": 16.047, "c": 11.352}, "sites": [["Sr", "3a", 0, 0, 0], ["La", "18f", 0.0447, 0.1631, 0.3557], ["Os", "3b", 0, 0, 0.5], ["I", "18f", 0.0166, 0.5874, 0.1632], ["I", "18f", 0.0508, 0.1842, 0.8315]], "relaxed_in": "r²SCAN+rVV10", "starting_structure": "a measured one from the Crystallography Open Database"}, "ground_state": {"method": "r²SCAN+rVV10", "program": "our DFT code", "energy_above_hull_meV_per_atom": 0, "magnetic_order": "ferromagnetic", "kind_of_order_is_decided_in_this_method": false}, "notes_on_the_results": {"notes": ["The remaining notes are on the crystal's structure and ground state.", "The magnetic order is undecided, since a rougher run with opposed spins, which are slight within the atomic spheres, ended near or below parallel spins and wasn't followed up.", "Spin–orbit coupling takes the ground state's density of states at the Fermi level from 0.40 to 0.29 per eV per atom."]}, "run_times": {"this_property": ["Our DFT code, r²SCAN+rVV10 single point with Bader charges (20 atoms, 5×5×5 k-mesh, spin-polarised): 2.7 min on 16 vCPUs (AMD EPYC)."]}}